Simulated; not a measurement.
{"formula": "HfZrFe", "space_group": "C2/m", "property": "orbital make-up of the electronic states", "method": {"name": "r²SCAN, with Löwdin's projections of the states", "program": "our DFT code", "known_error": "In our tests on 61 crystals, our DFT code and VASP agreed within 0.05 eV on a centre and 1 point on a share nine times in ten, but another choice of orbitals often changes a share by 10 to 60% of itself, and typically moves a centre by 0.1 eV, or by 0.3 for an early metal's d and 0.7 for a metal's p."}, "notes": ["Our DFT code projects the states on free atoms' orbitals, made orthogonal by Löwdin's method, and our own script averages over energy, so counts and shares are approximate.", "A shell's centre is the mean energy of the middle 80% of its filled states, over all its element's atoms, and its marks are the means around their 10% and 90% points. Its count includes its share of the bonds, so a formally empty shell has one too.", "Energies are from the Fermi level, and states are counted down to −12 eV, or −17 for Hf 5d and Zr 4d. A shell may have gaps between its marks, so its centre is a mean and needn't be a level. Weight in a distant band can pull a mark far out, and the centre too.", "Densities of states are of both spins, and are converged to about 5%, except beside narrow peaks and in dips. Those at the Fermi level are averaged over about 0.1 eV, so beside a steep edge they take in its tail.", "The rest of the states lies in shells that aren't named, such as most elements' outer s, or in no orbital, as between the atoms. Most metals' empty p shells aren't projected on, so their neighbours' counts and shares take in part of that weight.", "These states are calculated without spin–orbit coupling, which would split Hf 5d.", "The remaining notes are on the crystal's structure and ground state.", "r²SCAN puts the magnetic metals Cr, Fe and Co too low in energy beside many of their compounds, so one that has been made can seem unstable, most of all where that element is among its competing phases.", "r²SCAN can give a metal moments that are too large, or that the real one lacks, and can choose the wrong order."], "structure": {"cell": {"a": 10.973, "b": 3.299, "c": 7.469, "beta": 123.65}, "sites": [["Hf", "4i", 0.0886, 0, 0.3794], ["Zr", "4i", 0.3405, 0, 0.9288], ["Fe", "4i", 0.3647, 0, 0.3185]], "relaxed_in": "r²SCAN", "starting_structure": "a calculated one from the Alexandria database"}, "values": {"filled_shells": {"Hf 5d": {"electrons_per_atom": 3.0, "centre_eV": -1.86, "lower_mark_eV": -3.6, "upper_mark_eV": -0.4}, "Zr 4d": {"electrons_per_atom": 3.2, "centre_eV": -1.7, "lower_mark_eV": -3.4, "upper_mark_eV": -0.4}, "Fe 3d": {"electrons_per_atom": 6.9, "centre_eV": -1.9, "lower_mark_eV": -3.2, "upper_mark_eV": -0.6}}, "states_at_the_fermi_level_per_eV_per_atom": 0.77, "mean_states_per_eV_per_atom_in_ranges_from_the_fermi_level": {"−1.5 to 0 eV": 1.25, "−0.3 to 0 eV": 0.95, "0 to 0.3 eV": 0.81, "0 to 1.5 eV": 0.95}, "shares_at_the_fermi_level_percent": {"Hf 5d": 32, "Zr 4d": 31, "Fe 3d": 22, "the rest": 15}, "states_at_the_fermi_level_per_eV_per_atom_of_its_element": {"Hf 5d": 0.75, "Zr 4d": 0.71, "Fe 3d": 0.52}}, "ground_state": {"method": "r²SCAN", "program": "our DFT code", "energy_above_hull_meV_per_atom": 161, "magnetic_order": "antiferromagnetic"}, "notes_on_the_results": {"notes": ["Within 1.5 eV of the Fermi level the density of states, per eV and atom and averaged over about 0.1 eV, is highest (1.47) at −0.50 eV. Within 1.5 eV of the Fermi level it is lowest (0.71) at +0.50 eV."]}, "run_times": {"this_property": ["Our DFT code, r²SCAN single point with density of states (12 atoms, 220 k-points, 1,440-point k-mesh for the density of states, spin-polarised): 4.6 min on 16 vCPUs (Intel Xeon)."]}}